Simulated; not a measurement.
{"material": "amorphous SiO₂/largely crystalline HfO₂ with an oxide layer of Rb, at 10.9×10¹⁴ cations/cm²", "family": "thinner and thicker dipole layers between amorphous silica and largely crystalline hafnia", "design": {"dopant": "Rb", "codopant": null, "share": 50, "cations": 12}, "added_cations_1e14_per_cm2": {"Rb": 10.88}, "method": "Learned potentials made this structure. NEP89 quenched the two films, and PET-MAD relaxed them, and then, with every mass set to 25 u, melted the middle of the stack at 5000 K, held it at 3200 K for 4.5 ps, cooled it to 1400 K in 9 ps and then to 100 K, and relaxed it. r²SCAN at 500 eV (PAW, Γ point, dipole correction) then relaxed it for up to 12 steps, towards 0.12 eV/Å. Atoms tagged 0 stayed where the potentials put them, and those tagged 2 moved as one body. The undoped stacks' and crystalline oxides' values were calculated beforehand in the DFT code, with the same PAW files. A threshold shift is the vacuum step of a blank, which is the same stack with a layer of HfO₂, less this stack's. The blank's layer has as many cations as this one. What HSE06 adds to the blank is taken from a blank with eight. No cell was tested for whether bonds still join the silica to the hafnia.", "check_against_measurements": "At this dose the method failed its check. With La, Al and Y, mean shifts from the blank were 0.37 V off, where predicting no shift gives 0.29, though the three came out in the measured order. From the stack with no layer, which wasn't the check's zero, they were 0.20 V off. The measured values were interpolated or scaled from other doses, and the other elements and quantities are unchecked at this one. No measured shift was compared for Rb.", "limits": "There is no silicon channel, gate metal or fixed charge, and the layer was put at the interface by hand. The potentials have no explicit long-range electrostatics. PET-MAD's energies favour large dipoles more than r²SCAN's do, so it probably exaggerates differences between layers. The slab's free faces can set its gap. The melt's height is fixed by an assumed volume for each oxide, which the added thickness mostly repeats.", "note": "This is one small glass. Its step scatters from glass to glass by 0.6 to 1.2 V, depending on the layer, so only the mean of many is a prediction. A state's shares are as the DFT code divides it among the atoms, and another division would give other shares.", "zero_of_the_shifts": "The blank only adds HfO₂ to HfO₂, which should shift nothing, yet its vacuum step lies 0.41 ± 0.05 V from that of the stack with no layer, for an unknown cause. So the zero of these shifts is unsure by about that much, and those from the blank were mostly more negative than the measured ones.", "threshold_shift_of_all_cells_V": {"mean": -2.973, "standard_error": 0.124, "cells": 98, "mean_from_the_stack_with_no_layer": -2.576}, "r2SCAN": {"vacuum_step_hafnia_less_silica_eV": 3.657, "slab_gap_eV": 0.311, "highest_filled_state_shares": {"O": 0.95, "Si": 0.0, "Hf": 0.04, "Rb": 0.0}, "lowest_empty_state_shares": {"O": 0.65, "Si": 0.34, "Hf": 0.0, "Rb": 0.01}, "threshold_shift_V": -5.602, "largest_force_left_eV_per_angstrom": 0.116, "dopants": {"Rb": {"effective_coordination_number": 5.03, "oxygen_bond_angstrom": 2.887, "share_of_its_oxygens_on_Si": 0.22, "share_of_its_oxygens_on_Hf": 0.78}}, "Si_O_Si_bridges": 46, "oxygens_on_one_Si": 3, "O_O_bonds": 0}, "structure_from_the_learned_potentials": {"cell_angstrom": [10.5, 10.5, 31.0], "elements": "O O O O O Si Si O O O O O O O Si O O Si O O O Si Si Si Si O O Si O O O Si O Si O O O O O O O Si O O O Si O Si O O Si Si O O Si O Si O O Si Si O O O Si O Si O O Si O Si Hf Hf Hf Hf Hf O O O O Hf O O Hf O Hf Hf Hf O O O O Hf O Hf O O O O O O O O O O O O O O O Hf Hf O Hf O Hf O O O Hf O Hf O O O O Hf O Hf O Hf Hf Hf O O O O O O O O O Hf O Rb Rb Rb Rb O O Rb Rb O O Rb Rb Rb Rb Rb Rb O", "tags": "111011110011111000011110100010110000011011011000010000010010110001100001212121212122212122111222111222212211211212212212111122111111212212212211111111111111111111", "positions_angstrom": [[1.938, 10.349, 14.348], [2.309, 7.711, 10.594], [2.227, 4.81, 10.096], [6.349, 4.383, 5.814], [6.943, 9.014, 9.248], [3.203, 7.465, 12.034], [1.807, 3.766, 11.258], [4.669, 7.019, 11.46], [3.03, 7.819, 6.167], [0.044, 4.913, 8.545], [0.041, 0.44, 9.684], [8.182, 3.503, 12.217], [7.812, 10.282, 11.52], [6.423, 5.175, 11.619], [2.648, 10.304, 12.964], [4.617, 9.996, 6.335], [5.6, 1.878, 5.821], [1.66, 4.864, 8.601], [2.139, 3.711, 7.569], [3.497, 8.958, 12.62], [7.317, 7.641, 11.414], [6.709, 3.599, 11.51], [2.393, 8.234, 9.136], [7.954, 4.515, 6.079], [6.139, 6.614, 10.958], [3.749, 8.804, 8.516], [10.024, 2.492, 7.5], [2.183, 3.877, 5.948], [6.608, 3.03, 9.988], [4.959, 3.397, 7.894], [1.572, 10.411, 11.707], [9.571, 3.132, 11.519], [3.728, 3.622, 5.518], [8.817, 10.15, 6.215], [9.662, 0.844, 5.483], [1.021, 2.878, 5.353], [1.15, 9.013, 8.513], [5.598, 2.835, 12.417], [6.257, 6.487, 9.34], [2.187, 6.271, 8.006], [0.332, 4.154, 11.89], [4.16, 2.322, 11.865], [5.723, 0.973, 8.293], [9.401, 8.6, 10.052], [3.743, 1.007, 12.667], [6.803, 7.678, 8.366], [1.872, 5.429, 5.539], [10.202, 9.527, 8.997], [5.679, 7.827, 7.196], [1.579, 2.34, 10.501], [5.149, 3.364, 6.266], [10.038, 2.383, 5.872], [9.385, 9.998, 7.716], [8.171, 4.303, 7.694], [5.798, 0.552, 6.711], [4.266, 2.118, 10.245], [9.48, 3.697, 8.442], [8.848, 3.365, 5.332], [10.117, 1.684, 11.979], [4.233, 8.568, 7.001], [7.846, 9.028, 10.629], [9.288, 3.172, 9.937], [7.244, 10.468, 6.331], [8.555, 5.945, 5.562], [9.135, 7.288, 6.281], [3.059, 3.508, 12.246], [5.405, 2.364, 9.088], [8.223, 7.359, 7.64], [0.26, 7.228, 6.459], [1.817, 6.752, 6.494], [8.934, 8.699, 5.48], [0.728, 1.039, 10.966], [1.077, 1.331, 25.231], [2.695, 4.838, 21.129], [3.672, 3.081, 24.146], [10.273, 8.146, 21.442], [8.92, 6.581, 24.123], [3.15, 3.673, 19.558], [2.555, 4.83, 23.851], [9.107, 7.996, 19.82], [7.8, 4.832, 23.839], [4.56, 3.043, 18.238], [5.042, 3.085, 25.62], [7.485, 10.075, 25.656], [6.337, 1.329, 25.243], [8.998, 3.12, 22.012], [3.673, 6.583, 24.144], [4.654, 6.796, 18.224], [8.918, 10.081, 24.122], [2.229, 3.078, 25.668], [3.694, 6.495, 22.07], [1.039, 6.202, 21.345], [9.496, 10.07, 21.908], [6.337, 4.831, 25.24], [10.287, 3.08, 25.598], [1.081, 4.828, 25.233], [3.692, 3.194, 22.049], [3.497, 2.477, 16.782], [9.637, 4.799, 19.478], [5.082, 1.337, 23.661], [5.082, 8.331, 23.66], [7.486, 6.581, 25.654], [2.228, 6.581, 25.66], [3.668, 10.074, 21.894], [7.801, 8.33, 23.836], [10.329, 1.334, 23.642], [9.028, 1.557, 19.874], [1.061, 3.525, 21.388], [10.33, 8.335, 23.643], [7.175, 4.835, 19.12], [4.495, 1.359, 19.577], [6.338, 8.328, 25.238], [8.306, 3.15, 18.903], [7.485, 3.082, 25.656], [1.081, 8.332, 25.231], [3.209, 6.315, 19.633], [3.67, 10.084, 24.143], [5.041, 10.084, 25.615], [1.444, 1.044, 20.612], [2.226, 10.082, 25.664], [10.228, 1.494, 21.471], [9.005, 6.551, 22.031], [7.827, 1.097, 16.582], [6.616, 9.965, 16.45], [10.288, 6.582, 25.598], [5.041, 6.582, 25.62], [9.224, 10.031, 16.5], [8.4, 6.446, 18.786], [4.696, 8.421, 19.617], [3.312, 8.146, 20.963], [4.857, 4.918, 17.526], [10.076, 4.83, 21.504], [8.918, 3.082, 24.123], [3.311, 1.447, 21.092], [2.554, 1.333, 23.848], [10.329, 4.829, 23.645], [6.762, 7.315, 17.836], [2.556, 8.335, 23.85], [5.08, 4.836, 23.66], [1.457, 8.685, 20.553], [10.285, 10.087, 25.597], [7.801, 1.33, 23.845], [6.653, 2.305, 17.922], [7.941, 8.424, 16.423], [2.38, 6.539, 12.979], [3.965, 5.102, 14.964], [6.09, 10.059, 13.686], [7.467, 4.548, 15.701], [0.405, 10.14, 18.55], [9.195, 2.717, 17.228], [7.971, 7.878, 14.618], [6.646, 10.193, 20.818], [1.046, 2.028, 15.756], [3.583, 7.429, 16.799], [7.728, 1.717, 14.842], [9.453, 10.248, 13.724], [1.285, 7.948, 15.591], [6.316, 5.845, 21.588], [1.371, 5.055, 17.889], [9.648, 6.694, 12.732], [4.121, 10.187, 17.354], [9.3, 6.831, 17.098]]}, "structure_after_r2SCAN": {"cell_angstrom": [10.5, 10.5, 31.0], "elements": "O O O O O Si Si O O O O O O O Si O O Si O O O Si Si Si Si O O Si O O O Si O Si O O O O O O O Si O O O Si O Si O O Si Si O O Si O Si O O Si Si O O O Si O Si O O Si O Si Hf Hf Hf Hf Hf O O O O Hf O O Hf O Hf Hf Hf O O O O Hf O Hf O O O O O O O O O O O O O O O Hf Hf O Hf O Hf O O O Hf O Hf O O O O Hf O Hf O Hf Hf Hf O O O O O O O O O Hf O Rb Rb Rb Rb O O Rb Rb O O Rb Rb Rb Rb Rb Rb O", "tags": "111011110011111000011110100010110000011011011000010000010010110001100001212121212122212122111222111222212211211212212212111122111111212212212211111111111111111111", "positions_angstrom": [[2.075, 10.298, 14.3], [2.329, 7.663, 10.59], [2.251, 4.774, 10.08], [6.349, 4.383, 5.814], [6.944, 8.996, 9.271], [3.266, 7.332, 12.011], [1.85, 3.731, 11.265], [4.701, 6.928, 11.344], [3.03, 7.819, 6.167], [0.044, 4.913, 8.545], [0.082, 0.43, 9.664], [8.222, 3.383, 12.209], [7.849, 10.237, 11.571], [6.516, 5.114, 11.556], [2.767, 10.214, 12.916], [4.617, 9.996, 6.335], [5.6, 1.878, 5.821], [1.66, 4.864, 8.601], [2.139, 3.711, 7.569], [3.55, 8.82, 12.599], [7.356, 7.58, 11.402], [6.768, 3.537, 11.5], [2.397, 8.297, 9.191], [7.954, 4.515, 6.079], [6.197, 6.55, 10.929], [3.749, 8.804, 8.516], [10.024, 2.492, 7.5], [2.183, 3.877, 5.948], [6.647, 2.985, 9.959], [4.959, 3.397, 7.894], [1.712, 10.379, 11.621], [9.623, 3.062, 11.517], [3.728, 3.622, 5.518], [8.817, 10.15, 6.215], [9.662, 0.844, 5.483], [1.021, 2.878, 5.353], [1.15, 9.013, 8.513], [5.644, 2.792, 12.387], [6.316, 6.446, 9.299], [2.187, 6.271, 8.006], [0.366, 4.099, 11.876], [4.212, 2.249, 11.864], [5.723, 0.973, 8.293], [9.402, 8.586, 10.024], [3.901, 0.878, 12.606], [6.803, 7.678, 8.366], [1.872, 5.429, 5.539], [10.202, 9.527, 8.997], [5.679, 7.827, 7.196], [1.604, 2.332, 10.448], [5.149, 3.364, 6.266], [10.038, 2.383, 5.872], [9.385, 9.998, 7.716], [8.171, 4.303, 7.694], [5.798, 0.552, 6.711], [4.28, 2.102, 10.227], [9.48, 3.697, 8.442], [8.848, 3.365, 5.332], [10.185, 1.615, 11.948], [4.233, 8.568, 7.001], [7.861, 8.99, 10.672], [9.31, 3.157, 9.928], [7.244, 10.468, 6.331], [8.555, 5.945, 5.562], [9.135, 7.288, 6.281], [3.087, 3.394, 12.239], [5.413, 2.362, 9.097], [8.223, 7.359, 7.64], [0.26, 7.228, 6.459], [1.817, 6.752, 6.494], [8.934, 8.699, 5.48], [0.81, 1.007, 10.944], [2.049, 0.934, 25.468], [3.623, 4.422, 21.406], [4.643, 2.684, 24.383], [11.2, 7.769, 21.721], [9.892, 6.184, 24.36], [3.91, 3.345, 19.729], [3.527, 4.433, 24.087], [9.988, 7.618, 20.084], [8.772, 4.435, 24.075], [5.365, 2.675, 18.53], [6.014, 2.688, 25.856], [8.456, 9.678, 25.893], [7.308, 0.932, 25.479], [9.897, 2.743, 22.221], [4.644, 6.186, 24.38], [5.529, 6.434, 18.469], [9.89, 9.684, 24.359], [3.2, 2.682, 25.904], [4.637, 6.086, 22.304], [1.995, 5.744, 21.533], [10.455, 9.683, 22.104], [7.309, 4.434, 25.476], [11.258, 2.684, 25.835], [2.053, 4.431, 25.47], [4.627, 2.794, 22.257], [4.421, 2.041, 17.005], [10.506, 4.49, 19.693], [6.053, 0.94, 23.898], [6.054, 7.934, 23.896], [8.457, 6.184, 25.891], [3.199, 6.184, 25.897], [4.579, 9.664, 22.132], [8.773, 7.933, 24.072], [11.3, 0.937, 23.878], [9.996, 1.248, 20.057], [1.963, 3.054, 21.681], [11.301, 7.938, 23.88], [8.039, 4.576, 19.317], [5.332, 1.026, 19.882], [7.31, 7.931, 25.475], [9.184, 2.866, 19.191], [8.457, 2.685, 25.893], [2.052, 7.935, 25.467], [4.193, 5.928, 19.894], [4.642, 9.687, 24.379], [6.013, 9.687, 25.851], [2.332, 0.605, 20.771], [3.198, 9.685, 25.9], [11.171, 1.143, 21.699], [9.979, 6.16, 22.267], [8.479, 0.888, 16.867], [7.306, 9.723, 16.804], [11.259, 6.185, 25.834], [6.013, 6.186, 25.856], [9.914, 9.86, 16.668], [9.291, 6.157, 18.974], [5.64, 8.033, 19.879], [4.246, 7.74, 21.232], [5.709, 4.541, 17.743], [11.002, 4.428, 21.758], [9.89, 2.685, 24.36], [4.148, 1.025, 21.402], [3.525, 0.936, 24.085], [11.301, 4.432, 23.882], [7.611, 6.986, 18.003], [3.528, 7.938, 24.086], [6.051, 4.439, 23.897], [2.378, 8.23, 20.77], [11.257, 9.69, 25.833], [8.772, 0.933, 24.082], [7.46, 2.001, 18.314], [8.653, 8.216, 16.647], [2.457, 6.325, 12.87], [4.437, 4.524, 15.439], [6.326, 10.13, 14.217], [8.018, 4.341, 16.17], [0.984, 9.633, 18.906], [9.887, 2.478, 17.416], [8.52, 7.769, 14.809], [7.496, 9.964, 21.346], [1.797, 1.507, 16.541], [4.349, 7.031, 17.075], [8.135, 1.538, 15.143], [9.72, 10.194, 13.861], [1.981, 7.838, 15.83], [7.278, 5.537, 21.87], [2.242, 5.096, 18.283], [9.915, 6.65, 12.921], [4.849, 9.784, 17.875], [10.151, 6.715, 17.271]]}, "run_times": ["melt and quench of 2 cells with the learned potential PET-MAD, 64 runs (162 atoms): 3,650 to 7,437 s each on 4 vCPUs (AMD EPYC).", "r²SCAN relaxation, 106 runs (162 atoms): 187 to 972 s each on 16 vCPUs (AMD EPYC, Intel Xeon).", "HSE06 single point, 4 runs (162 atoms): 448 to 1,031 s each on 16 vCPUs (AMD EPYC, Intel Xeon).", "r²SCAN relaxation (162 atoms): 435 s on 16 vCPUs (AMD EPYC)."]}